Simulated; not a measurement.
{"formula": "MgMnAu2O6", "space_group": "C2/c", "property": "band gap", "method": {"name": "HSE06, without phonons or spin–orbit coupling, but for the values that name the coupling", "program": "dft", "known_error": "In our tests on 44 magnetic insulators of 3d metals, HSE06 missed the measured gap, mostly an edge of absorption, by 0.7 eV on average, and was usually too wide."}, "notes": ["Whether the gap is direct is judged in the zone of the magnetic cell, which is twice as large as the crystal's primitive cell and folds its bands.", "That is with the moments along c, and is only an estimate, since a magnet's band edges may be other states in the two methods.", "The remaining notes are on the crystal's structure and ground state.", "r²SCAN+U can choose the wrong magnetic order, or give one to a crystal that really has none."], "values": {"band_gap_eV": 2.37, "gap_type": "indirect", "least_direct_gap_eV": 2.43, "band_gap_with_spin_orbit_eV": 2.39, "sizes_of_the_largest_moments_within_atomic_spheres_μB": {"Mn": 2.5}}, "structure": {"cell": {"a": 10.067, "b": 9.324, "c": 5.038, "beta": 97.16}, "sites": [["Mg", "4e", 0, 0.0781, 0.25], ["Mn", "4e", 0, 0.7344, 0.25], ["Au", "8f", 0.2338, 0.3436, 0.2454], ["O", "8f", 0.1022, 0.3986, 0.9401], ["O", "8f", 0.1052, 0.0966, 0.9257], ["O", "8f", 0.1147, 0.2289, 0.4701]], "relaxed_in": "r²SCAN+U (U = 1.7 eV on Mn)", "starting_structure": "a calculated one from the Alexandria database"}, "ground_state": {"method": "r²SCAN+U", "program": "dft", "energy_above_hull_meV_per_atom": 166, "band_gap_eV": 1.16, "band_gap_with_spin_orbit_eV": 1.18, "magnetic_order": "antiferromagnetic"}, "notes_on_the_results": {"notes": ["The gap with spin–orbit coupling is HSE06's, plus the 0.02 eV that the coupling adds to the gap in r²SCAN+U on this structure."]}, "run_times": {"this_property": ["HSE06 single point with band energies (40 atoms, 18 k-points, bands at 12 k-points, spin-polarised): 74 s on 32 vCPUs (AMD EPYC)."]}}